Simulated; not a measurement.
{"formula": "AlN", "space_group": "P6_3mc", "property": "second-order optical susceptibility", "method": {"name": "r²SCAN perturbation theory to third order, for the electrons at low frequency with the ions held", "program": "The DFT code for the response and 0.2.0 for the crystal's structure, with our own scripts for the figures over directions", "known_error": "In our tests on 17 crystals with gaps over 1.5 eV in r²SCAN, a main entry was typically 15% from the one measured with infrared light and at worst 3 times it, in NaNO₂, and small entries were far rougher."}, "notes": ["The response has local fields but no excitons, and keeps r²SCAN's own gap, which is about 4.9 eV on its k-mesh, though a mesh can miss the band edges.", "d is half of χ⁽²⁾, in Voigt's notation with x along a and z along c. Symmetry, and Kleinman's at low frequency, gives the entries that aren't listed, and all change sign in the inverted crystal.", "A powder's d is Kurtz and Perry's root mean square over orientations, which ignores phase matching. The largest d is a size, without its sign.", "Miller's ratio is the powder's d over the cube of the mean linear susceptibility.", "The remaining notes are on the crystal's structure and ground state.", "The gap in r²SCAN is typically 20 to 30% too narrow, by our tests."], "caution": "The crystal's structure or ground state is in some doubt; see the notes after the results.", "structure": {"cell": {"a": 3.107, "c": 4.978}, "sites": [["Al", "2b", "1/3", "2/3", 0], ["N", "2b", "1/3", "2/3", 0.3816]], "relaxed_in": "r²SCAN", "starting_structure": "a measured one from the Crystallography Open Database"}, "values": {"powder_d_pm_per_V": 1.49, "largest_d_with_pump_and_harmonic_polarised_alike_pm_per_V": 3.38, "light_polarised_for_that_d": "along c", "d_pm_per_V": {"d33": -3.38, "d31": -0.14}, "refractive_indices_for_light_polarised": {"across c": 2.043, "along c": 2.09}, "miller_ratio_pm_per_V": 0.044}, "measured": ["Measured: refractive index 2.2 (at 400 nm, in the basal plane, 300 K).", "Measured: refractive index 2.2 (hexagonal, single crystal, at 589 nm, along c).", "Measured: refractive index 2.13 (hexagonal, single crystal, at 589 nm, in the basal plane).", "Measured: refractive index 2.16 (wurtzite, at 1550 nm, along c).", "Measured: refractive index 2.13 (at 589 nm, in the basal plane)."], "ground_state": {"method": "r²SCAN", "program": "dft", "energy_above_hull_meV_per_atom": 0, "magnetic_order": "none"}, "notes_on_the_results": {"notes": ["The structure was relaxed with older ones.", "The remaining notes are on the crystal's structure and ground state.", "Only estimates put some other structures of this formula higher, so one may still be lower. They rest partly on a stored DFT result in the DFT code's r²SCAN, and partly on structures that a learned potential relaxed, and DFT didn't."]}, "run_times": {"this_property": ["r²SCAN DFPT Raman tensors and χ⁽²⁾ with their ground state (4 atoms, 100 k-points, further k-points of its own for the field's response): 12 s on 16 vCPUs (Intel Xeon)."]}}